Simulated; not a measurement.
{"formula": "PdPb2", "space_group": "I4/mcm", "property": "sound speeds, the Debye temperature, and rough estimates of the thermal conductivity", "method": {"name": "Christoffel's equation for sound, starting from the crystal as relaxed in r²SCAN+rVV10", "program": "dft", "run_in": "r²SCAN+rVV10", "by_quantity": ["Debye temperature, longitudinal speed of sound, transverse speed of sound: r²SCAN+rVV10, from the elastic constants"], "in_general": "The elastic constants, from strained cells in the ground state's own method, give the speeds and the Debye temperature. Cahill's model gives the conductivity of a glass, and Slack's formula a rough one for the crystal, with no scattering calculated and the anharmonicity guessed from Poisson's ratio. In our test on 51 measured crystals, with r²SCAN's elastic constants, Slack's was typically off by a factor of 2.6, either way. The ground state's own program gives the stresses. Our own scripts fit the elastic constants to them, and apply the published formulas."}, "values": {"longitudinal_sound_speed_of_a_polycrystal_in_km/s": 2.96, "shear_sound_speed_of_a_polycrystal_in_km/s": 1.32, "Debye_mean_of_the_sound_speeds_in_km/s": 1.48, "highest_sound_speed_in_any_direction_in_km/s": 3.13, "lowest_sound_speed_in_any_direction_in_km/s": 1.1, "acoustic_impedance_of_a_polycrystal_in_MRayl": 36.9, "Debye_temperature_from_the_elastic_constants_in_K": 155, "least_lattice_thermal_conductivity_at_300_K_by_Cahill's_model_in_W/(m_K)": 0.37, "lattice_thermal_conductivity_at_300_K_by_Slack's_formula_in_W/(m_K)": null}, "structure": {"cell": {"a": 6.885, "c": 5.862}, "sites": [["Pd", "4a", 0, 0, 0.25], ["Pb", "8h", 0.1632, 0.6632, 0]], "relaxed_in": "r²SCAN+rVV10", "starting_structure": "a measured one from the Crystallography Open Database"}, "notes_on_the_results": {"notes": ["Sound, from the elastic constants by the DFT code's r²SCAN+rVV10: in a polycrystal 2.96 km/s lengthwise and 1.32 in shear, from a bulk modulus of 80.3 GPa, a shear modulus of 21.7 GPa and a density of 12.45 g/cm³. Its acoustic impedance is 36.9 MRayl.", "The three waves' speeds in km/s are 3.13, 1.42 and 1.10 along a; 3.04, 1.10 and 1.10 along c. Over all directions they range from 1.10 to 3.13.", "Debye temperature: 155 K, from a mean speed of 1.48 km/s, which is over the single crystal's directions and weights the slowest waves most.", "Cahill's model gives 0.37 W/(m K) at 300 K for the conductivity that its lattice would have as a glass, which is roughly the least that it could have.", "In r²SCAN+rVV10 it is a metal, whose electrons carry and scatter heat, so Slack's estimate is left out."]}, "run_times": {"this_calculation": ["r²SCAN+rVV10 relaxation in a fixed cell for the elastic constants (6 atoms, 12×12×12 k-mesh, 4 steps): 24 s on one H100 GPU.", "r²SCAN+rVV10 relaxation in a fixed cell for the elastic constants (6 atoms, 12×12×12 k-mesh, 5 steps): 2.2 min on 16 vCPUs (Intel Xeon).", "r²SCAN+rVV10 relaxation in a fixed cell for the elastic constants, 2 runs (6 atoms, 12×12×12 k-mesh, 3 steps): 99 s to 4.6 min each on 4 vCPUs.", "Together these used 60 vCPU-minutes and 24 s of an H100."]}}